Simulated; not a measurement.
{"material": "amorphous Ge₁₅In₁₃Se₇₂", "nominal_atomic_percent": {"Ge": 15.0, "In": 13.0, "Se": 72.0}, "how_its_cells_were_made": "A learned potential (a NEP) cooled 6 melts of about 100 atoms (starting temperature 1200 K) at 0.7 K/ps, under 0.3 GPa, and another, PET-MAD, annealed them. VASP, in r²SCAN+rVV10 without spin, then relaxed each glass's atoms and volume at 0 K. The melts were cooled under a load, which was chosen to bring six trial glasses near their measured densities. So fast a quench leaves more disorder than a real glass has, and the composition may really crystallise or unmix.", "cell": "Number 6 of 6. One cell's values scatter about the glass's.", "atoms_in_the_cell": {"Ge": 15, "In": 14, "Se": 74}, "structure": {"method": "A learned potential's quench, last relaxed in r²SCAN+rVV10 by our DFT code.", "cubic_cell_side_angstrom": 14.431, "positions_angstrom": {"Ge": [[9.35, 7.43, 10.19], [10.89, 8.59, 2.69], [9.04, 0.81, 5.83], [8.44, 12.48, 7.1], [4.68, 3.65, 10.71], [0.62, 4.63, 0.66], [6.44, 7.74, 12.35], [1.98, 13.52, 3.75], [10.01, 14.38, 0.38], [4.7, 9.18, 0.93], [1.74, 9.24, 0.34], [13.81, 13.98, 10.05], [3.22, 10.44, 8.13], [14.18, 1.63, 7.17], [10.4, 3.37, 0.48]], "In": [[1.44, 4.33, 8.17], [4.95, 1.51, 4.06], [1.68, 7.87, 6.31], [6.98, 10.28, 9.63], [6.22, 14.23, 1.38], [7.5, 8.02, 2.29], [10.47, 3.74, 10.99], [2.87, 2.3, 1.11], [9.82, 9.51, 5.72], [13.91, 4.71, 4.84], [5.48, 0.79, 12.41], [2.23, 1.37, 10.95], [10.56, 6.79, 14.02], [13.91, 10.86, 5.27]], "Se": [[13.79, 1.96, 10.77], [13.06, 5.15, 2.29], [1.5, 13.33, 10.69], [2.5, 3.97, 11.47], [12.0, 5.65, 6.29], [2.04, 1.82, 7.82], [2.7, 4.91, 1.6], [11.78, 4.26, 13.18], [5.53, 13.43, 3.71], [10.51, 9.26, 11.16], [5.86, 6.18, 3.16], [14.13, 13.15, 4.06], [2.88, 12.64, 1.73], [8.81, 13.9, 2.49], [4.66, 7.09, 10.83], [9.77, 12.52, 13.38], [1.88, 5.27, 5.75], [5.07, 2.9, 6.24], [6.28, 10.34, 2.19], [13.46, 2.13, 5.03], [11.58, 8.79, 7.43], [7.77, 8.03, 8.56], [11.31, 10.65, 3.75], [1.75, 7.57, 13.08], [5.58, 2.35, 1.6], [1.4, 6.21, 9.86], [12.11, 12.07, 13.08], [7.09, 0.0, 6.94], [4.81, 1.37, 9.87], [12.1, 7.97, 12.27], [1.75, 9.76, 9.9], [12.77, 7.44, 1.58], [5.69, 7.11, 0.08], [12.28, 12.27, 10.75], [9.32, 5.22, 1.33], [3.39, 12.63, 5.44], [12.64, 10.87, 7.56], [8.48, 0.89, 10.23], [11.73, 2.17, 2.06], [7.54, 10.67, 5.9], [0.12, 8.53, 4.45], [8.83, 1.85, 14.03], [5.57, 5.47, 9.41], [4.92, 11.78, 9.01], [14.32, 10.62, 0.95], [12.3, 0.4, 0.6], [1.69, 11.92, 7.01], [6.9, 9.99, 12.26], [8.37, 6.31, 12.12], [2.88, 8.56, 2.31], [9.53, 9.02, 0.76], [7.8, 3.09, 10.53], [8.53, 1.58, 3.6], [13.24, 3.24, 8.8], [3.13, 0.65, 13.42], [6.22, 6.33, 5.45], [0.98, 12.62, 0.34], [10.38, 13.31, 5.93], [6.26, 3.39, 12.57], [2.28, 1.49, 3.65], [7.04, 4.2, 6.09], [10.2, 4.36, 5.49], [4.04, 8.65, 6.88], [9.93, 2.62, 7.11], [10.76, 1.15, 10.82], [8.93, 12.01, 9.34], [0.36, 2.42, 0.07], [10.7, 5.7, 9.33], [6.7, 13.27, 13.49], [13.16, 14.04, 7.77], [0.4, 8.18, 8.78], [3.55, 10.3, 13.6], [14.39, 6.08, 13.32], [9.45, 7.37, 4.15]]}}, "density": {"method": "The volume that VASP's r²SCAN+rVV10 gave after the learned potential's quench.", "known_error": "It was about 4% under the measured density in 32 chalcogenide glasses and films.", "g_per_cm3": 4.72}, "thermal_conductivity": {"method": "Calculated by the harmonic theory of Allen and Feldman, in r²SCAN+rVV10 without spin, by our plane-wave PAW DFT code. That relaxed the cell's atoms again at its volume, to 0.003 eV/Å, and found its force constants by perturbation theory, at 300 eV and Γ. They were interpolated to 4×4×4 wavevectors, with the long-ranged forces of the Born charges. A mode's diffusivity sums its couplings to the others by the heat flux, and we gave that sum's delta function a Gaussian's standard deviation of 0.38 meV, which is four spacings of the lower half of the modes. The modes have Bose–Einstein statistics, and the structure is frozen at every temperature. Anharmonicity, the long free paths of sound waves, any electrons' heat and a film's interfaces are left out.", "known_error": "It usually reads low, and it failed its check on changes. For about 35 chalcogenide glasses and films at room temperature, it gave a median of about 0.75 of the measured value, and 0.6 to 1.15 for eight in ten. Most bulk selenides read about 0.7, as did Ge₂Sb₂Te₅, the best-measured film, while one laboratory's films and two Te-rich glasses mostly read high. It followed the changes among bulk Ge–Ga–Se glasses, but among like tellurides it did worse than assuming none. Other temperatures are unchecked, and many such glasses soften or crystallise below 600 K.", "at_300_k_w_per_m_k": 0.144, "along_x_y_and_z_at_300_k_w_per_m_k": [0.158, 0.143, 0.133], "by_temperature_w_per_m_k": {"100 K": 0.131, "150 K": 0.139, "200 K": 0.142, "250 K": 0.143, "300 K": 0.144, "400 K": 0.145, "500 K": 0.146, "600 K": 0.146}}, "dielectric_response": {"method": "Perturbation theory in r²SCAN+rVV10 by our DFT code, on one shifted k-point, with the ions' part from the harmonic modes at Γ. One soft mode can dominate that part in a cell.", "known_error": "These weren't checked against measurements, and defect levels in a quenched cell's gap can inflate them. In 99 chalcogenide cells the electronic constant was a median 6% above that of a method in VASP, and the static one 9%. In this cell, the program warned that the k-points may be too few for this response.", "electronic_dielectric_constant": 7.56, "static_dielectric_constant": 12.9, "mean_born_charges_e": {"Ge": 2.43, "In": 2.84, "Se": -1.03}}, "run_times": ["r²SCAN+rVV10 relaxation, perturbation theory with a field and Allen–Feldman sums in our DFT code (103 atoms): 1,238 s on 16 vCPUs (AMD EPYC)."]}